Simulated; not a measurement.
{"material": "amorphous SiO₂/largely crystalline HfO₂ with an oxide layer of 75% La and 25% Ga", "family": "dipole layers between amorphous silica and largely crystalline hafnia", "design": {"dopant": "La", "codopant": "Ga", "share": 25}, "added_cations_1e14_per_cm2": {"Ga": 1.81, "La": 5.44}, "method": "Learned potentials made this structure. NEP89 quenched the two films, and PET-MAD relaxed them, and then, with every mass set to 25 u, melted the middle of the stack at 5000 K, held it at 3200 K for 4.5 ps, cooled it to 1400 K in 9 ps and then to 100 K, and relaxed it. r²SCAN at 500 eV (PAW, Γ point, dipole correction) then relaxed it for up to 12 steps, towards 0.12 eV/Å. Atoms tagged 0 stayed where the potentials put them, and those tagged 2 moved as one body. The undoped stacks' and crystalline oxides' values were calculated beforehand in the DFT code, with the same PAW files. A threshold shift is the vacuum step of a blank, which is the same stack with a layer of HfO₂, less this stack's.", "check_against_measurements": "This method missed its check: for six elements, differences between mean shifts were 0.32 V off, where 0.25 was allowed and predicting no change gives 0.44. That supports a large change's direction, and not its size. The other quantities are unchecked. No measured shift was compared for Ga.", "limits": "There is no silicon channel, gate metal or fixed charge, and the layer was put at the interface by hand. The potentials have no explicit long-range electrostatics. PET-MAD's energies favour large dipoles more than r²SCAN's do, so it probably exaggerates differences between layers. The slab's free faces can set its gap. The melt's height is fixed by an assumed volume for each oxide, which the added thickness mostly repeats.", "note": "This is one small glass. Its step scatters from glass to glass by 0.6 to 1.2 V, depending on the layer, so only the mean of many is a prediction. A state's shares are as the DFT code divides it among the atoms, and another division would give other shares.", "zero_of_the_shifts": "The blank only adds HfO₂ to HfO₂, which should shift nothing, yet its vacuum step lies 0.26 ± 0.05 V from that of the stack with no layer, for an unknown cause. So the zero of these shifts is unsure by about that much, and those from the blank were mostly more negative than the measured ones.", "threshold_shift_of_all_cells_V": {"mean": -0.557, "standard_error": 0.062, "cells": 128, "mean_from_the_stack_with_no_layer": -0.292}, "r2SCAN": {"vacuum_step_hafnia_less_silica_eV": -1.839, "slab_gap_eV": 3.785, "highest_filled_state_shares": {"O": 0.95, "Si": 0.02, "Hf": 0.0, "Ga": 0.01, "La": 0.02}, "lowest_empty_state_shares": {"O": 0.39, "Si": 0.0, "Hf": 0.6, "Ga": 0.0, "La": 0.0}, "threshold_shift_V": -0.067, "largest_force_left_eV_per_angstrom": 0.357, "dopants": {"Ga": {"effective_coordination_number": 3.79, "oxygen_bond_angstrom": 1.835, "share_of_its_oxygens_on_Si": 0.38, "share_of_its_oxygens_on_Hf": 0.5}, "La": {"effective_coordination_number": 5.4, "oxygen_bond_angstrom": 2.421, "share_of_its_oxygens_on_Si": 0.62, "share_of_its_oxygens_on_Hf": 0.46}}, "Si_O_Si_bridges": 40, "oxygens_on_one_Si": 16, "O_O_bonds": 0}, "structure_from_the_learned_potentials": {"cell_angstrom": [10.5, 10.5, 29.0], "elements": "O O O O O Si O Si O O O O Si O Si O Si O Si O O O O Si O Si Si Si O Si O O O Si O Si Si O Si Si O O Si O O Si O Si O O O O O O O Si Si O O O O Si O O O O O O Si O O Si O Hf O O O O Hf Hf O O Hf O O Hf O O Hf O Hf O O O O O Hf O Hf O O O O O O O Hf O O O Hf Hf Hf O O Hf O Hf Hf O O O Hf Hf Hf O O O O O O Hf Hf Hf O O Hf O O O O O O Hf Ga O O O O O La La O O O Ga O La O La O La O La", "tags": "00010111010101100110000000010110111000000010110111001100010111111011110112222121121122112121222212112222122121122112121222111122211211121111121211111111111111111111", "positions_angstrom": [[1.98, 3.914, 7.77], [7.871, 2.614, 7.888], [5.545, 5.747, 6.392], [3.018, 9.57, 10.364], [4.013, 0.08, 5.812], [3.359, 3.278, 12.182], [6.01, 3.722, 10.352], [7.297, 4.433, 11.005], [9.98, 6.447, 5.011], [6.902, 1.69, 14.14], [4.756, 4.007, 8.16], [1.449, 0.669, 16.067], [0.583, 4.335, 8.5], [7.186, 9.89, 9.534], [2.715, 8.83, 11.818], [0.914, 9.46, 8.75], [7.845, 2.907, 6.273], [7.443, 3.708, 12.439], [2.046, 10.462, 9.396], [8.814, 4.104, 5.752], [8.344, 1.584, 5.438], [6.611, 7.559, 8.07], [1.002, 4.284, 5.357], [5.262, 9.753, 6.428], [1.362, 9.98, 6.236], [8.335, 0.04, 5.96], [10.143, 5.045, 5.851], [7.477, 0.373, 10.834], [5.351, 8.254, 5.805], [5.529, 6.685, 10.951], [8.13, 10.205, 12.137], [2.798, 0.661, 8.064], [9.56, 4.911, 13.564], [4.557, 7.499, 13.648], [3.071, 1.676, 12.236], [9.176, 7.733, 5.649], [5.084, 4.227, 6.59], [10.095, 8.07, 6.946], [2.203, 3.553, 6.182], [0.196, 9.522, 7.301], [6.27, 3.27, 6.022], [4.989, 9.603, 8.015], [1.668, 0.896, 12.137], [9.394, 0.018, 7.215], [8.53, 1.509, 10.231], [4.631, 4.273, 9.71], [2.123, 1.965, 5.877], [1.548, 1.89, 14.984], [3.996, 8.819, 12.843], [4.63, 5.874, 9.893], [6.756, 10.362, 6.3], [8.835, 9.25, 5.031], [2.037, 7.417, 11.691], [5.544, 8.188, 10.392], [10.26, 2.956, 8.673], [2.582, 0.539, 6.465], [6.294, 7.138, 6.522], [1.68, 9.853, 12.595], [7.734, 7.048, 5.841], [4.915, 6.461, 12.416], [8.542, 4.122, 10.053], [6.855, 3.903, 16.766], [4.748, 3.491, 12.998], [7.056, 6.046, 11.115], [1.299, 0.956, 10.524], [10.331, 5.324, 7.453], [3.452, 3.61, 10.576], [0.814, 5.037, 9.9], [8.778, 2.726, 9.213], [3.581, 7.62, 18.315], [3.7, 4.014, 5.774], [6.081, 8.837, 8.996], [8.367, 3.441, 16.284], [1.83, 7.396, 22.462], [5.328, 0.713, 23.989], [0.08, 1.027, 22.163], [5.327, 3.52, 23.927], [6.771, 7.29, 18.459], [8.831, 2.146, 22.457], [5.246, 1.051, 17.97], [1.828, 4.849, 19.932], [1.828, 0.714, 23.984], [3.462, 3.52, 19.799], [7.223, 1.609, 18.629], [5.331, 8.774, 23.936], [5.331, 7.398, 22.466], [3.564, 6.731, 14.643], [9.246, 6.036, 16.409], [3.581, 10.062, 23.561], [1.8, 2.291, 20.298], [0.082, 10.064, 23.559], [8.624, 8.663, 17.427], [3.579, 1.028, 22.169], [8.83, 5.961, 23.987], [5.325, 5.96, 23.989], [7.084, 8.806, 21.984], [10.338, 4.305, 16.794], [0.08, 6.28, 22.167], [8.392, 0.189, 17.599], [9.838, 5.027, 18.775], [1.828, 5.96, 23.982], [3.579, 6.281, 22.167], [1.826, 3.521, 23.922], [7.079, 6.281, 22.174], [5.27, 2.554, 20.246], [3.573, 3.55, 21.972], [0.077, 4.81, 23.552], [5.212, 7.619, 20.403], [0.079, 8.801, 21.981], [1.609, 5.303, 16.954], [0.194, 3.571, 19.884], [3.576, 4.81, 23.553], [5.328, 2.146, 22.46], [8.942, 2.604, 20.363], [7.128, 4.548, 18.324], [7.081, 10.064, 23.565], [6.452, 10.416, 16.89], [1.828, 2.145, 22.453], [7.019, 8.834, 19.921], [1.833, 8.772, 23.931], [8.828, 3.522, 23.926], [0.075, 3.552, 21.968], [1.979, 6.376, 18.633], [1.771, 0.991, 18.184], [0.016, 9.052, 19.753], [0.415, 2.702, 18.07], [7.078, 3.555, 21.974], [7.08, 1.031, 22.176], [8.831, 8.773, 23.939], [0.008, 10.362, 18.106], [3.39, 2.348, 18.21], [7.078, 4.811, 23.558], [7.142, 3.174, 19.78], [3.542, 9.11, 19.755], [8.845, 7.542, 20.231], [8.834, 0.714, 23.986], [8.765, 6.766, 18.197], [1.862, 7.673, 20.325], [5.457, 10.107, 19.643], [0.317, 7.595, 18.278], [4.154, 5.114, 18.773], [3.588, 8.804, 21.979], [9.059, 0.332, 15.724], [8.831, 7.4, 22.467], [6.098, 2.318, 12.647], [0.477, 3.076, 15.357], [2.305, 4.215, 12.936], [3.504, 10.35, 18.042], [9.001, 8.242, 14.462], [6.001, 7.873, 14.288], [3.842, 4.51, 15.242], [7.231, 9.888, 14.279], [6.263, 5.047, 15.783], [0.827, 1.54, 13.436], [3.026, 2.437, 15.018], [5.128, 6.614, 18.808], [1.77, 10.165, 19.862], [0.033, 8.973, 15.836], [6.096, 1.106, 11.303], [0.765, 5.635, 11.995], [5.673, 2.802, 16.912], [7.891, 6.247, 14.349], [8.593, 10.051, 19.736], [9.016, 2.633, 13.957]]}, "structure_after_r2SCAN": {"cell_angstrom": [10.5, 10.5, 29.0], "elements": "O O O O O Si O Si O O O O Si O Si O Si O Si O O O O Si O Si Si Si O Si O O O Si O Si Si O Si Si O O Si O O Si O Si O O O O O O O Si Si O O O O Si O O O O O O Si O O Si O Hf O O O O Hf Hf O O Hf O O Hf O O Hf O Hf O O O O O Hf O Hf O O O O O O O Hf O O O Hf Hf Hf O O Hf O Hf Hf O O O Hf Hf Hf O O O O O O Hf Hf Hf O O Hf O O O O O O Hf Ga O O O O O La La O O O Ga O La O La O La O La", "tags": "00010111010101100110000000010110111000000010110111001100010111111011110112222121121122112121222212112222122121122112121222111122211211121111121211111111111111111111", "positions_angstrom": [[1.98, 3.914, 7.77], [7.871, 2.614, 7.888], [5.545, 5.747, 6.392], [3.053, 9.586, 10.298], [4.013, 0.08, 5.812], [3.195, 3.204, 12.041], [5.942, 3.766, 10.365], [7.266, 4.509, 10.889], [9.98, 6.447, 5.011], [6.619, 1.804, 13.963], [4.756, 4.007, 8.16], [1.13, 0.566, 15.734], [0.583, 4.335, 8.5], [7.205, 9.891, 9.553], [2.728, 8.784, 11.702], [0.914, 9.46, 8.75], [7.845, 2.907, 6.273], [7.423, 3.896, 12.371], [2.051, 10.456, 9.348], [8.814, 4.104, 5.752], [8.344, 1.584, 5.438], [6.611, 7.559, 8.07], [1.002, 4.284, 5.357], [5.262, 9.753, 6.428], [1.362, 9.98, 6.236], [8.335, 0.04, 5.96], [10.143, 5.045, 5.851], [7.432, 0.468, 10.794], [5.351, 8.254, 5.805], [5.502, 6.718, 10.893], [8.079, 10.484, 12.18], [2.798, 0.661, 8.064], [9.594, 4.929, 13.932], [4.402, 7.422, 13.63], [3.02, 1.582, 12.112], [9.176, 7.733, 5.649], [5.084, 4.227, 6.59], [10.095, 8.07, 6.946], [2.203, 3.553, 6.182], [0.196, 9.522, 7.301], [6.27, 3.27, 6.022], [4.989, 9.603, 8.015], [1.614, 0.803, 11.985], [9.394, 0.018, 7.215], [8.518, 1.579, 10.228], [4.551, 4.279, 9.693], [2.123, 1.965, 5.877], [1.375, 1.799, 14.706], [3.97, 8.778, 12.777], [4.531, 5.878, 9.932], [6.756, 10.362, 6.3], [8.835, 9.25, 5.031], [2.142, 7.335, 11.526], [5.495, 8.223, 10.363], [10.26, 2.956, 8.673], [2.582, 0.539, 6.465], [6.294, 7.138, 6.522], [1.629, 9.753, 12.442], [7.734, 7.048, 5.841], [5.127, 6.507, 12.437], [8.507, 4.18, 9.956], [6.619, 4.039, 16.355], [4.553, 3.575, 12.838], [7.052, 6.121, 10.922], [1.236, 0.933, 10.406], [10.331, 5.324, 7.453], [3.355, 3.528, 10.44], [0.767, 5.031, 9.917], [8.78, 2.759, 9.186], [3.035, 7.73, 17.811], [3.7, 4.014, 5.774], [6.091, 8.856, 8.983], [8.09, 3.493, 15.913], [1.363, 7.554, 21.92], [4.861, 0.871, 23.448], [-0.387, 1.185, 21.621], [4.86, 3.678, 23.386], [6.274, 7.376, 17.93], [8.364, 2.304, 21.915], [4.813, 1.203, 17.609], [1.458, 5.01, 19.412], [1.361, 0.872, 23.443], [3.035, 3.698, 19.25], [6.795, 1.728, 18.293], [4.864, 8.931, 23.394], [4.864, 7.555, 21.924], [3.263, 6.58, 14.347], [8.781, 6.314, 15.957], [3.114, 10.22, 23.019], [1.364, 2.45, 19.754], [-0.386, 10.222, 23.017], [8.061, 8.896, 17.286], [3.112, 1.186, 21.628], [8.363, 6.119, 23.445], [4.858, 6.118, 23.447], [6.617, 8.963, 21.442], [10.013, 4.569, 15.981], [-0.388, 6.438, 21.626], [7.994, 0.424, 17.261], [9.684, 5.367, 18.199], [1.361, 6.118, 23.441], [3.112, 6.438, 21.625], [1.359, 3.678, 23.38], [6.612, 6.439, 21.632], [4.798, 2.671, 19.717], [3.106, 3.708, 21.43], [-0.39, 4.967, 23.01], [4.749, 7.76, 19.86], [-0.388, 8.958, 21.439], [1.283, 5.491, 16.373], [-0.237, 3.778, 19.286], [3.109, 4.968, 23.012], [4.861, 2.304, 21.918], [8.488, 2.885, 19.824], [6.977, 4.775, 17.869], [6.614, 10.221, 23.024], [6.031, 10.626, 16.491], [1.361, 2.303, 21.912], [6.602, 8.976, 19.331], [1.366, 8.929, 23.389], [8.361, 3.68, 23.384], [-0.392, 3.709, 21.427], [1.353, 6.54, 18.11], [1.313, 1.168, 17.806], [-0.488, 9.232, 19.269], [0.024, 2.893, 17.555], [6.611, 3.712, 21.432], [6.613, 1.189, 21.634], [8.364, 8.93, 23.397], [-0.478, 10.618, 17.714], [2.946, 2.553, 17.642], [6.611, 4.969, 23.016], [6.675, 3.378, 19.286], [3.069, 9.231, 19.261], [8.386, 7.664, 19.748], [8.367, 0.872, 23.445], [8.258, 6.839, 17.757], [1.36, 7.811, 19.813], [5.025, 10.238, 19.19], [-0.147, 7.866, 17.706], [3.877, 5.156, 18.162], [3.121, 8.962, 21.438], [8.636, 0.426, 15.348], [8.364, 7.558, 21.925], [5.936, 2.481, 12.444], [0.315, 2.967, 15.04], [2.023, 4.046, 12.721], [3.081, 10.54, 17.668], [8.537, 8.331, 14.069], [5.682, 7.86, 14.504], [3.503, 4.427, 15.239], [6.698, 9.948, 14.093], [5.967, 5.102, 15.348], [0.682, 1.416, 13.186], [2.874, 2.279, 14.781], [4.608, 6.787, 18.245], [1.301, 10.299, 19.413], [-0.437, 9.057, 15.454], [6.015, 1.192, 11.151], [0.706, 5.699, 12.0], [5.388, 3.024, 16.675], [7.524, 6.264, 13.95], [8.16, 10.255, 19.429], [8.827, 2.361, 13.718]]}, "run_times": ["melt and quench of 2 cells with the learned potential PET-MAD, 64 runs (164 atoms): 2,234 to 7,259 s each on 4 vCPUs (AMD EPYC, Intel Xeon).", "r²SCAN relaxation, 128 runs (164 atoms): 120 to 1,363 s each on 16 vCPUs (AMD EPYC, Intel Xeon).", "HSE06 single point, 4 runs (164 atoms): 431 to 812 s each on 16 vCPUs (AMD EPYC, Intel Xeon)."]}